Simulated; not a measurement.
{"formula": "RuSbTe", "space_group": "P2_1/c", "property": "vacancy", "of": {"defect": "Sb vacancy", "charge": 0}, "method": {"name": "r²SCAN supercell, relaxed in a fixed cell", "program": "dft", "known_error": "In 25 pure metals the vacancy's energy was 0.3 eV from the measured one on average and up to 1.1 eV off, and five vacancies other than O's in compounds with a gap were 0.2 to 1.1 eV too low; no alloy or metallic compound was checked, and of magnetic compounds only two oxides, whose O vacancies were 0.3 and 0.9 eV too high."}, "notes": ["It is in a supercell of 72 atoms that repeats every 12.3 Å.", "In the compound the chemical potential of Sb is at most its element's, and wherever it is lower, the vacancy costs less by as much.", "Only the neutral defect was calculated, though in a crystal with a gap a charged one may cost less.", "The values leave out spin–orbit coupling."], "caution": "The crystal's structure or ground state is in some doubt; see the notes after the results.", "structure": {"cell": {"a": 6.648, "b": 6.565, "c": 6.712, "beta": 113.97}, "sites": [["Ru", "4e", 0.2233, 0.0003, 0.2062], ["Sb", "4e", 0.3591, 0.1396, 0.618], ["Te", "4e", 0.1538, 0.635, 0.3201]], "relaxed_in": "r²SCAN", "starting_structure": "a calculated one from the Materials Project"}, "values": {"formation_energy_with_its_atom_put_in_its_element_eV": 3.41, "the_same_with_no_atom_moved_eV": 3.75, "element_as": "rhombohedral Sb (space group R-3m)", "change_of_net_moment_muB": 0.9}, "ground_state": {"method": "r²SCAN", "program": "dft", "energy_above_hull_meV_per_atom": 18, "magnetic_order": "none"}, "notes_on_the_results": {"notes": ["Relaxing moves the nearest atoms: 3 Ru by 0.03 to 0.14 Å outwards; 1 Te by 0.22 Å inwards.", "The crystal's gap in r²SCAN is 0.69 eV, and the vacancy leaves 2.0 empty states in it, about 0.3 eV above the valence band (from −0.1 to 0.4 eV in this cell). Further empty levels lie down to about 0.1 eV under the conduction band, and its filled levels lie in the valence band or near it, so any electrons that it frees lie that low, which doesn't rule out a deep donor.", "A learned potential (PET-OMat) gave DFT its first guess, and found no other low minimum by pushing the atoms around this vacancy.", "The remaining notes are on the crystal's structure and ground state.", "The crystal lies 18 meV per atom above another structure of this formula, one from our own calculations in space group P2_1/c too but with its atoms arranged differently.", "Without spin–orbit coupling, a narrow gap in r²SCAN of a compound of Sb, Te, Hg or Tl can be too wide as well as too narrow."]}, "run_times": {"this_property": ["The learned potential PET-OMat, relaxations of a supercell with a vacancy (71 atoms, 1 defect position): 35 s on 16 vCPUs (AMD EPYC).", "r²SCAN relaxation in a fixed cell, 3 runs (6 k-points): from 49 s (72 atoms, 5 steps) to 1.9 min (71 atoms, spin-polarised, 4 steps) on 16 vCPUs (AMD EPYC), summing to 3.6 min.", "r²SCAN single point, 4 runs (71 atoms, spin-polarised): from 75 s (6 k-points) to 5.0 min (3×3×3 k-mesh) on 16 vCPUs (AMD EPYC), summing to 9.6 min.", "r²SCAN single point, 2 runs (12 atoms): 9 s (36 k-points) and 19 s (162 k-points) on 4 vCPUs (AMD EPYC).", "Together these used 3.7 vCPU-hours.", "Its runs, timed or not, include those on the perfect crystal, but not any shared ones behind its element's energy."]}}